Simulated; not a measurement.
{"formula": "AgGaP2Se6", "space_group": "P-31c", "property": "dielectric response", "method": {"name": "r²SCAN perturbation theory for the field, and r²SCAN+rVV10 finite displacements for the vibrations, at 0 K", "program": "dft", "known_error": "In our tests against measurements, in r²SCAN, electronic permittivities over 5, in transition metals' compounds, were typically 16% too high (12 crystals), and static ones under 20 in those compounds were 13% off (10, mostly measured at room temperature)."}, "notes": ["In our tests on crystals that have gaps under 1.5 eV and no Pb or Bi, the electronic permittivity was up to 40% off.", "The indices and the reflectance, at normal incidence, hold well below the gap and above the vibrations, and the polarisability is by Clausius and Mossotti's relation. A single permittivity is a mean over directions, and the single index and the reflectance follow from the mean electronic permittivity. The principal indices are listed lowest first, and the birefringence is their spread.", "Tensors have x along a and y in the plane of a and b, and a Born tensor is that of the atom at its site's listed position, with a row for each direction of the field.", "The listed frequencies are harmonic, at Γ and transverse, with each degenerate set given once. Stability away from Γ wasn't calculated.", "The remaining notes are on the crystal's structure and ground state.", "A real form can lie above another if it is made at high pressure or temperature. DFT can also misrank two forms, as r²SCAN puts rutile above anatase, and hcp Co above bcc.", "r²SCAN+rVV10 puts Cu's and Ag's filled d levels too high, so such a compound's gap is typically 0.6 to 1.1 eV too narrow, and can close."], "caution": "Some of these results are doubtful; see the notes after them.", "values": {"static_permittivity": 14.5, "electronic_permittivity": 8.52, "ionic_permittivity": 6.0, "refractive_index": 2.92, "principal_refractive_indices": [2.37, 3.157, 3.157], "birefringence": 0.787, "reflectance_below_the_gap": 0.24, "electronic_polarisability_Å3_per_formula_unit": 40.2, "static_permittivity_tensor": [[18.6, 0, 0], [0, 18.6, 0], [0, 0, 6.37]], "electronic_permittivity_tensor": [[9.97, 0, 0], [0, 9.97, 0], [0, 0, 5.62]], "born_charges_e": [{"site": "Ag", "mean": 1.37, "tensor": [[1.67, 0, 0], [0, 1.67, 0], [0, 0, 0.79]]}, {"site": "Ga", "mean": 3.53, "tensor": [[4.2, 0, 0], [0, 4.2, 0], [0, 0, 2.19]]}, {"site": "P", "mean": 1.83, "tensor": [[2.58, -0.71, 0], [0.71, 2.58, 0], [0, 0, 0.33]]}, {"site": "Se", "mean": -1.43, "tensor": [[-1.64, -0.08, -0.11], [-0.13, -2.04, 0.26], [0, 0.12, -0.61]]}], "infrared_active_frequencies_cm-1": [35, 52, 69, 93, 103, 118, 129, 134, 157, 164, 205, 310, 423, 437], "permittivity_that_each_adds": [0.0, 0.08, 1.25, 0.11, 2.15, 0.78, 0.02, 0.03, 0.81, 0.23, 0.09, 0.03, 0.36, 0.05], "other_optical_frequencies_cm-1": [21, 34, 43, 52, 70, 100, 103, 115, 117, 121, 126, 131, 151, 154, 158, 165, 210, 214, 214, 312, 422, 434, 465, 465], "highest_polar_longitudinal_frequency_cm-1": 441}, "structure": {"cell": {"a": 6.372, "c": 13.404}, "sites": [["Ag", "2c", "1/3", "2/3", 0.25], ["Ga", "2a", 0, 0, 0.25], ["P", "4f", "1/3", "2/3", 0.6665], ["Se", "12i", 0.0171, 0.32, 0.6222]], "relaxed_in": "r²SCAN+rVV10", "starting_structure": "a measured one from the Crystallography Open Database"}, "ground_state": {"method": "r²SCAN+rVV10", "program": "dft", "energy_above_hull_meV_per_atom": 6, "magnetic_order": "none"}, "notes_on_the_results": {"notes": ["The least direct gap is only 0.88 eV in r²SCAN+rVV10, whose gaps are usually too narrow, so the electronic permittivity and the figures that grow with it may be too large. In our tests r²SCAN's ε∞ was 7% above measurement in GaAs, but 29% in Cu₂O, whose band edge has d states.", "Of the 6.00 that the ions add to the mean permittivity, 2.15 comes from the vibration at 103 cm⁻¹ (kinetic energy 77% Se and 20% Ga), 1.25 from that at 69 cm⁻¹ (62% Se and 34% Ag) and 0.81 from that at 157 cm⁻¹ (84% Se). The polar vibrations' mean frequency, weighted by what each adds and taken over inverse squares, is 100 cm⁻¹.", "The lowest optical vibration's kinetic energy is 62% Se, 18% Ag and 11% Ga, and the highest one's 96% P.", "The structure's symmetry forbids piezoelectricity.", "The remaining notes are on the crystal's structure and ground state.", "The crystal lies 6 meV per atom above another structure of this formula, a measured one (COD 1509346) in space group Pbca."]}, "run_times": {"this_property": ["r²SCAN+rVV10 finite-difference Γ-point phonons with their ground state (20 atoms, 75 k-points): 2.5 min on 16 vCPUs (AMD EPYC).", "r²SCAN DFPT permittivity and Born charges with their ground state (20 atoms, 75 k-points, 147-point k-mesh for the density and further k-points of its own for the field's response): 2.0 min on 16 vCPUs (AMD EPYC).", "Together these used 72 vCPU-minutes."]}}